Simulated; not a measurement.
{"material": "amorphous La₀.₇Nb₀.₃O₁.₈ on monolayer MoS₂", "family": "amorphous insulators on monolayer channels", "design": {"channel": "MoS2", "host": "La", "guest": "Nb", "share": 0.3, "nitrogen": 0}, "what": "one periodic stack of amorphous La₀.₇Nb₀.₃O₁.₈ and monolayer MoS₂, with two interfaces", "formula": "La25Mo12Nb11H8O69S24", "method": "A stack is periodic, with one perfect trigonal prismatic sheet of 12 formula units between the two faces of a film of the insulator. The film was melted and quenched alone by the learned potential PET-MAD, with every mass set to 25 u, and four hydrogens on each face, which extra anions balance (two H₂O in an oxide). Restraints kept it within 21 Å, the anions apart, and each hydrogen on an anion near its face. That potential, with D3's dispersion, laid the sheet on the film and set the stack's height. Then r²SCAN+rVV10 relaxed its atoms for up to about eight steps at Γ, and r²SCAN at one other k-point lined up the sheet and the film's middle by the potentials at their atoms. The insulator's edges are medians over 6 cells of the glass alone, which PET-MAD quenched and r²SCAN relaxed. They are from PBE0 with 1/ε∞ of exact exchange, in one snapshot of PET-MAD's zero-point and 300 K vibrations. The sheet is cut from the 2H crystal, as r²SCAN+rVV10 relaxes that. Its edges are the free sheet's in HSE06, each moved as spin–orbit coupling moves r²SCAN's. The code is our DFT code, but for the crystal, the spin–orbit shifts and the glass's ε∞, which are VASP's.", "check_against_measurements": {"summary": "This method failed its check, against 20 barriers for holes by photoemission on MoS₂ and WS₂ of one or more layers. A change of insulator was 1.31 eV off (root mean square), where 0.5 was allowed and predicting no change gives 1.28. The values were 1.0 eV off, and the worst, one each of TiO₂ and ZnO, 2.5 eV. Three changes of channel on silica were 0.95 eV off, against 0.57. Six conduction edges by internal photoemission were from 0.4 eV too low to 1.4 eV too high. These figures are from before hydrogen was tethered to the anions in the melt. The channel's gap, which the barrier for electrons subtracts, is unchecked, as are the density, the permittivity and the bonds.", "properties": {}}, "caveats": ["The barriers rest on the dipoles of the film's faces, which the potential and the assumed amount of hydrogen set, and the standard errors leave that out. The potential feels no long-range field, and nothing keeps a film unpolarised. So a stack's barriers are for the film's middle, between faces whose own can differ by 2 eV. An insulator that is grown on a sheet may meet it quite differently, and its screening of the sheet's gap isn't included.", "A stack has a gap if r²SCAN gives it over 0.3 eV at its one k-point. The others are averaged in, and the mean is unsound if they are the majority.", "By our own rule, a cell is partly crystallised if its cations' strongest Bragg peak is over half a perfect crystal's. Glassy ones have 0.15 to 0.4 of it, and some lie between.", "The hybrid's gaps of these glasses can miss those of real films by about 2 eV either way. Silica's is 9.9 eV against a measured 8.9 (Afanas'ev and Stesmans, 2000).", "The quick quench leaves defects in some films, such as molecules of water, or silicon with under four anions."], "this_stack": {"electron_barrier_ev": 2.757, "hole_barrier_ev": 0.535, "r2scan_gap_at_one_k_point_ev": 1.723}, "mean_of_all_stacks": {"electron_barrier_ev": 3.017, "hole_barrier_ev": 0.274, "percent_with_a_gap": 100.0}, "partly_crystallised": false, "strongest_bragg_peak_of_the_cations": 0.45, "closest_pair_across_without_hydrogen": {"atoms": "S–O", "angstrom": 2.87}, "hydrogens_on_no_anion": 0, "oxygens_with_two_or_more_hydrogens": 2, "quench_ps": 15.0, "structure_from_learned_potential": {"lattice_angstrom": [[11.0, 0.0, 0.0], [-5.5, 9.526, 0.0], [0.0, 0.0, 23.592]], "sites_fractional": [["Mo", 0.1612, 0.6563, 0.0651], ["S", 0.828, 0.3217, 0.9998], ["S", 0.8268, 0.323, 0.1319], ["Mo", 0.3266, 0.9903, 0.064], ["S", 0.9946, 0.6526, 0.9985], ["S", 0.9947, 0.6583, 0.13], ["Mo", 0.1577, 0.1546, 0.063], ["S", 0.8254, 0.8228, 0.9984], ["S", 0.8306, 0.8229, 0.1286], ["Mo", 0.3263, 0.4895, 0.0647], ["S", 0.9924, 0.1571, 0.998], ["S", 0.9943, 0.1545, 0.1305], ["Mo", 0.4942, 0.8235, 0.0653], ["S", 0.1577, 0.4872, 0.0], ["S", 0.1607, 0.4901, 0.1312], ["Mo", 0.4934, 0.3231, 0.0648], ["S", 0.1615, 0.9903, 0.9968], ["S", 0.1588, 0.9893, 0.1289], ["Mo", 0.6604, 0.6553, 0.0647], ["S", 0.3272, 0.3239, 0.9983], ["S", 0.3219, 0.3197, 0.1287], ["Mo", 0.8279, 0.991, 0.0643], ["S", 0.4942, 0.6566, 0.9993], ["S", 0.4941, 0.656, 0.1309], ["Mo", 0.6606, 0.1564, 0.0657], ["S", 0.3282, 0.8227, 0.9989], ["S", 0.3272, 0.8259, 0.1303], ["Mo", 0.8273, 0.4883, 0.0651], ["S", 0.4952, 0.1587, 0.9997], ["S", 0.4923, 0.1566, 0.1311], ["Mo", 0.9955, 0.8231, 0.0626], ["S", 0.661, 0.4893, 0.9989], ["S", 0.6614, 0.4897, 0.1306], ["Mo", 0.993, 0.3211, 0.0659], ["S", 0.6598, 0.9899, 0.9992], ["S", 0.6613, 0.9901, 0.1311], ["O", 0.9275, 0.7469, 0.8803], ["O", 0.6385, 0.4334, 0.4457], ["O", 0.4614, 0.4069, 0.2451], ["La", 0.6542, 0.0977, 0.7033], ["Nb", 0.6917, 0.6049, 0.41], ["O", 0.3527, 0.7415, 0.2524], ["La", 0.6729, 0.8257, 0.7888], ["O", 0.9266, 0.8583, 0.6145], ["La", 0.9899, 0.4776, 0.7043], ["La", 0.9689, 0.0219, 0.4264], ["O", 0.3351, 0.3179, 0.4942], ["La", 0.9125, 0.2347, 0.5693], ["Nb", 0.5974, 0.8466, 0.6136], ["O", 0.5283, 0.615, 0.4326], ["O", 0.6742, 0.6058, 0.3326], ["O", 0.144, 0.2489, 0.6226], ["O", 0.0569, 0.3911, 0.4946], ["La", 0.7654, 0.0586, 0.3111], ["O", 0.8157, 0.7623, 0.4555], ["O", 0.554, 0.8459, 0.3435], ["La", 0.9589, 0.8323, 0.2711], ["O", 0.4608, 0.8315, 0.8186], ["O", 0.7726, 0.0086, 0.6261], ["La", 0.4986, 0.6506, 0.2855], ["O", 0.2857, 0.0584, 0.8147], ["Nb", 0.8351, 0.6823, 0.6574], ["O", 0.7773, 0.0839, 0.8519], ["O", 0.7991, 0.2861, 0.649], ["O", 0.4906, 0.9345, 0.6073], ["O", 0.0131, 0.0504, 0.8008], ["O", 0.7394, 0.2705, 0.5303], ["O", 0.4264, 0.2028, 0.3344], ["Nb", 0.3701, 0.9426, 0.8349], ["O", 0.8626, 0.5441, 0.2598], ["O", 0.8346, 0.7896, 0.7229], ["O", 0.1716, 0.595, 0.7811], ["O", 0.9321, 0.9641, 0.3346], ["La", 0.6819, 0.4743, 0.7896], ["La", 0.035, 0.5405, 0.8653], ["O", 0.2911, 0.6629, 0.4656], ["O", 0.9259, 0.5918, 0.7883], ["O", 0.0727, 0.5005, 0.3766], ["Nb", 0.2299, 0.2087, 0.5584], ["La", 0.2484, 0.4451, 0.4179], ["O", 0.5472, 0.1621, 0.7843], ["O", 0.517, 0.0616, 0.8853], ["La", 0.6272, 0.3275, 0.2758], ["O", 0.7635, 0.588, 0.5826], ["La", 0.9804, 0.0448, 0.6806], ["O", 0.7596, 0.3688, 0.8741], ["O", 0.8183, 0.2764, 0.7769], ["O", 0.2454, 0.0516, 0.5705], ["O", 0.5692, 0.6626, 0.6328], ["O", 0.0026, 0.5993, 0.4907], ["O", 0.319, 0.8922, 0.749], ["O", 0.2631, 0.6508, 0.6747], ["O", 0.7291, 0.4925, 0.69], ["O", 0.1899, 0.7554, 0.5599], ["Nb", 0.692, 0.1929, 0.8446], ["La", 0.2285, 0.2284, 0.2928], ["O", 0.3181, 0.4636, 0.3296], ["O", 0.3137, 0.5455, 0.5656], ["Nb", 0.1626, 0.5724, 0.5388], ["O", 0.5443, 0.8491, 0.7042], ["Nb", 0.3662, 0.1446, 0.7399], ["La", 0.1647, 0.7521, 0.4181], ["O", 0.3875, 0.9524, 0.4013], ["O", 0.5939, 0.1056, 0.2691], ["O", 0.8132, 0.0422, 0.7425], ["O", 0.0623, 0.2908, 0.7317], ["La", 0.3621, 0.1537, 0.4257], ["Nb", 0.9643, 0.1925, 0.7982], ["O", 0.4224, 0.3576, 0.6003], ["O", 0.1318, 0.9368, 0.4519], ["O", 0.4317, 0.6033, 0.7552], ["O", 0.8022, 0.3421, 0.3407], ["La", 0.9927, 0.7945, 0.5291], ["O", 0.1868, 0.0016, 0.2653], ["Nb", 0.3463, 0.7111, 0.7463], ["O", 0.6039, 0.8097, 0.536], ["O", 0.2934, 0.5924, 0.8872], ["La", 0.641, 0.337, 0.6035], ["O", 0.4633, 0.1379, 0.6738], ["La", 0.5283, 0.5612, 0.5359], ["O", 0.4141, 0.3275, 0.7407], ["Nb", 0.9527, 0.5381, 0.3262], ["O", 0.0484, 0.122, 0.5245], ["O", 0.7736, 0.064, 0.4157], ["O", 0.6984, 0.6568, 0.8324], ["O", 0.1067, 0.7363, 0.3176], ["O", 0.8848, 0.599, 0.3863], ["La", 0.2721, 0.8908, 0.6386], ["La", 0.3379, 0.4582, 0.6672], ["La", 0.0492, 0.8447, 0.787], ["O", 0.0405, 0.3312, 0.8532], ["O", 0.1864, 0.0292, 0.7071], ["O", 0.0102, 0.7, 0.6716], ["La", 0.3667, 0.9496, 0.295], ["O", 0.1888, 0.2031, 0.3917], ["La", 0.5455, 0.8692, 0.4368], ["O", 0.7365, 0.8557, 0.2489], ["O", 0.0007, 0.2161, 0.27], ["O", 0.2051, 0.8068, 0.8639], ["La", 0.8471, 0.383, 0.4463], ["O", 0.0468, 0.4703, 0.6013], ["H", 0.007, 0.2822, 0.2418], ["H", 0.7258, 0.8727, 0.2097], ["H", 0.2715, 0.6823, 0.2299], ["H", 0.4566, 0.4057, 0.2044], ["H", 0.8228, 0.7062, 0.8664], ["H", 0.2916, 0.5131, 0.8689], ["H", 0.939, 0.7994, 0.9146], ["H", 0.3644, 0.6753, 0.8674]]}, "structure_after_r2scan": {"lattice_angstrom": [[11.0, 0.0, 0.0], [-5.5, 9.526, 0.0], [0.0, 0.0, 23.592]], "sites_fractional": [["Mo", 0.1135, 0.5903, 0.0621], ["S", 0.7787, 0.2539, 0.997], ["S", 0.78, 0.2568, 0.1297], ["Mo", 0.279, 0.9234, 0.0635], ["S", 0.9458, 0.5884, 0.9959], ["S", 0.9477, 0.5905, 0.128], ["Mo", 0.1115, 0.0896, 0.0633], ["S", 0.7774, 0.7559, 0.9968], ["S", 0.7824, 0.7563, 0.1288], ["Mo", 0.28, 0.4238, 0.0636], ["S", 0.9456, 0.0895, 0.9966], ["S", 0.9454, 0.0893, 0.1297], ["Mo", 0.4462, 0.7571, 0.0632], ["S", 0.1132, 0.4219, 0.9969], ["S", 0.1128, 0.4245, 0.1293], ["Mo", 0.4456, 0.2564, 0.0644], ["S", 0.1148, 0.9257, 0.9968], ["S", 0.1102, 0.9213, 0.1291], ["Mo", 0.6135, 0.5893, 0.064], ["S", 0.28, 0.2571, 0.9975], ["S", 0.2766, 0.255, 0.1298], ["Mo", 0.7793, 0.9234, 0.0631], ["S", 0.4482, 0.5899, 0.9979], ["S", 0.4469, 0.5919, 0.1298], ["Mo", 0.612, 0.09, 0.0638], ["S", 0.2811, 0.7587, 0.9965], ["S", 0.2778, 0.7559, 0.1285], ["Mo", 0.7801, 0.4221, 0.0626], ["S", 0.4451, 0.0912, 0.9984], ["S", 0.4449, 0.0891, 0.1307], ["Mo", 0.9466, 0.7564, 0.0617], ["S", 0.6118, 0.4222, 0.9973], ["S", 0.6161, 0.4227, 0.1297], ["Mo", 0.946, 0.2558, 0.0633], ["S", 0.6125, 0.9241, 0.9969], ["S", 0.612, 0.9236, 0.1294], ["O", 0.9588, 0.7691, 0.8823], ["O", 0.6529, 0.4669, 0.4511], ["O", 0.4489, 0.4171, 0.2422], ["La", 0.6669, 0.1107, 0.7046], ["Nb", 0.7, 0.6276, 0.4088], ["O", 0.3594, 0.7636, 0.2489], ["La", 0.7002, 0.8518, 0.7915], ["O", 0.0046, 0.8902, 0.6201], ["La", 0.0133, 0.493, 0.7067], ["La", 0.9725, 0.0459, 0.427], ["O", 0.3453, 0.3463, 0.4923], ["La", 0.9271, 0.2545, 0.5701], ["Nb", 0.6083, 0.8629, 0.6141], ["O", 0.5341, 0.6378, 0.4288], ["O", 0.671, 0.6119, 0.3303], ["O", 0.1613, 0.271, 0.6226], ["O", 0.0604, 0.4103, 0.4939], ["La", 0.7694, 0.0799, 0.3098], ["O", 0.8195, 0.7894, 0.4528], ["O", 0.5624, 0.8685, 0.3409], ["La", 0.9634, 0.8498, 0.2739], ["O", 0.486, 0.8502, 0.822], ["O", 0.7927, 0.0138, 0.6243], ["La", 0.4988, 0.6657, 0.287], ["O", 0.3113, 0.0781, 0.8159], ["Nb", 0.8858, 0.7125, 0.6611], ["O", 0.7986, 0.101, 0.8529], ["O", 0.8167, 0.2945, 0.6502], ["O", 0.5038, 0.9542, 0.6152], ["O", 0.0273, 0.0622, 0.8045], ["O", 0.7527, 0.2945, 0.5327], ["O", 0.4193, 0.2132, 0.3344], ["Nb", 0.3997, 0.9636, 0.8361], ["O", 0.8656, 0.5504, 0.257], ["O", 0.8584, 0.8116, 0.7211], ["O", 0.1967, 0.6234, 0.7828], ["O", 0.9514, 0.0021, 0.3315], ["La", 0.7105, 0.4992, 0.7908], ["La", 0.059, 0.5657, 0.8656], ["O", 0.2964, 0.6855, 0.4635], ["O", 0.9494, 0.6121, 0.7926], ["O", 0.0709, 0.5131, 0.3752], ["Nb", 0.2496, 0.2361, 0.5572], ["La", 0.2536, 0.4652, 0.4196], ["O", 0.5755, 0.1916, 0.7861], ["O", 0.5452, 0.0878, 0.8863], ["La", 0.6233, 0.3527, 0.2803], ["O", 0.7994, 0.6292, 0.5879], ["La", 0.0047, 0.0701, 0.6812], ["O", 0.7874, 0.3926, 0.8769], ["O", 0.8453, 0.299, 0.7787], ["O", 0.2823, 0.0885, 0.5621], ["O", 0.5662, 0.6752, 0.6301], ["O", 0.0124, 0.6239, 0.4893], ["O", 0.3553, 0.9194, 0.7496], ["O", 0.2862, 0.6517, 0.6765], ["O", 0.7797, 0.5195, 0.6916], ["O", 0.1978, 0.7769, 0.5615], ["Nb", 0.7207, 0.2178, 0.8456], ["La", 0.2181, 0.2405, 0.2948], ["O", 0.3136, 0.4821, 0.3284], ["O", 0.316, 0.56, 0.5597], ["Nb", 0.1686, 0.5942, 0.5383], ["O", 0.5709, 0.8651, 0.707], ["Nb", 0.395, 0.1717, 0.7427], ["La", 0.1695, 0.7688, 0.4144], ["O", 0.3937, 0.9709, 0.4008], ["O", 0.5979, 0.1331, 0.2666], ["O", 0.8375, 0.0664, 0.7429], ["O", 0.0909, 0.3094, 0.7347], ["La", 0.3574, 0.1639, 0.4276], ["Nb", 0.9873, 0.2106, 0.8002], ["O", 0.4422, 0.3805, 0.5985], ["O", 0.1359, 0.9547, 0.4471], ["O", 0.4544, 0.6232, 0.7595], ["O", 0.7961, 0.3641, 0.3444], ["La", 0.9999, 0.8156, 0.5265], ["O", 0.1872, 0.0174, 0.2606], ["Nb", 0.3718, 0.7315, 0.7453], ["O", 0.608, 0.8309, 0.5354], ["O", 0.3103, 0.6008, 0.8884], ["La", 0.6688, 0.3681, 0.6068], ["O", 0.4883, 0.1693, 0.6749], ["La", 0.5344, 0.5812, 0.5339], ["O", 0.4466, 0.3562, 0.744], ["Nb", 0.9543, 0.5531, 0.3253], ["O", 0.064, 0.1393, 0.5246], ["O", 0.7796, 0.0861, 0.4129], ["O", 0.7341, 0.6859, 0.8351], ["O", 0.1108, 0.749, 0.3137], ["O", 0.8921, 0.6287, 0.3834], ["La", 0.2813, 0.9261, 0.6366], ["La", 0.3581, 0.4722, 0.6712], ["La", 0.0796, 0.869, 0.7882], ["O", 0.0611, 0.3492, 0.8554], ["O", 0.2134, 0.0604, 0.7098], ["O", 0.0572, 0.7303, 0.6852], ["La", 0.3745, 0.9743, 0.2949], ["O", 0.191, 0.2247, 0.3936], ["La", 0.5504, 0.8865, 0.4358], ["O", 0.7441, 0.8705, 0.2475], ["O", 0.9997, 0.2405, 0.2632], ["O", 0.2349, 0.8312, 0.8669], ["La", 0.8532, 0.4048, 0.4472], ["O", 0.0545, 0.495, 0.6013], ["H", 0.0098, 0.3163, 0.2395], ["H", 0.7315, 0.8888, 0.2086], ["H", 0.2611, 0.6981, 0.2427], ["H", 0.4388, 0.4117, 0.2017], ["H", 0.8516, 0.7303, 0.8665], ["H", 0.298, 0.521, 0.8664], ["H", 0.9791, 0.8357, 0.9124], ["H", 0.3818, 0.6837, 0.8684]]}, "definitions": "The barrier for holes is the channel's valence edge less the insulator's, and that for electrons is the insulator's conduction edge less the channel's. By our own rule, the glass's valence edge passes over one filled level for every 20 anions, which in oxides usually puts it 0.2 to 0.7 eV under the highest, and with nitrogen can put it further. Its conduction edge passes over up to as many empty levels that are spread over fewer than ten atoms.", "run_times": ["r²SCAN and HSE06 on the channel in our DFT code, 2 runs (3 to 12 atoms): 8 to 30 s each on 16 vCPUs (AMD EPYC, Intel Xeon).", "melt, quench and vibrations of the glass with PET-MAD, 6 runs (95 atoms): 1,487 to 1,831 s each on 4 vCPUs (AMD EPYC, Intel Xeon).", "r²SCAN relaxation of the glass in our DFT code, 6 runs (95 atoms): 283 to 873 s each on 16 vCPUs (AMD EPYC, Intel Xeon).", "levels of the glass in our DFT code, once with HSE06 and twice with dielectric-dependent PBE0, 6 runs (95 atoms): 254 to 528 s each on 16 vCPUs (AMD EPYC, Intel Xeon).", "melt and quench of the film with PET-MAD, 16 runs (113 atoms): 694 to 1,954 s each on 4 vCPUs (AMD EPYC, Intel Xeon).", "relaxation of the sheet on the film with PET-MAD and D3, 16 runs (149 atoms): 241 to 1,990 s each on 4 vCPUs (AMD EPYC, Intel Xeon).", "r²SCAN+rVV10 relaxation of the stack in our DFT code, 16 runs (149 atoms): 72 to 165 s each on 16 vCPUs (AMD EPYC)."]}